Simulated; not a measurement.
{"formula": "Ba(AsF6)2", "space_group": "P-1", "property": "effective masses", "method": {"name": "r²SCAN+rVV10 without spin–orbit coupling or phonons, as the bare bands' conductivity masses, averaged over each edge's carriers at 300 K", "program": "The DFT code and BoltzTraP2 26.3.1", "known_error": "We have no test on bands as narrow as its holes', whose masses depend strongly on the functional, and whose real carriers often hop as small polarons, while in our tests the electrons' masses of 12 semiconductors were 8% off HSE06's."}, "notes": ["A carrier's mass is the harmonic mean over directions.", "The distance to the next band is the least at one k-point, among the states within 0.1 eV of the edge.", "A density-of-states mass gives the effective density of states at 300 K, and can lie under the conductivity mass where a band isn't parabolic.", "Values are capped at 50 mₑ. A heavier mass is only rough, and the interpolation's noise can make it far too light.", "The remaining notes are on the crystal's structure and ground state.", "The gap of a halide in r²SCAN+rVV10 is typically 25 to 35% too narrow, by our tests."], "structure": {"cell": {"a": 4.813, "b": 4.819, "c": 8.67, "alpha": 101.64, "beta": 92.55, "gamma": 96.72}, "sites": [["Ba", "1a", 0, 0, 0], ["As", "2i", 0.3964, 0.3121, 0.7236], ["F", "2i", 0.1362, 0.4622, 0.8466], ["F", "2i", 0.178, 0.9894, 0.6974], ["F", "2i", 0.2463, 0.4035, 0.5648], ["F", "2i", 0.34, 0.8387, 0.3708], ["F", "2i", 0.3947, 0.3582, 0.2182], ["F", "2i", 0.4702, 0.7791, 0.0974]], "relaxed_in": "r²SCAN+rVV10", "starting_structure": "a calculated one from the Open Quantum Materials Database"}, "values": {"electron_mass_mₑ": 0.92, "electron_masses_by_direction_mₑ": {"at 27° from [111]": 0.85, "at 24° from b": 0.89, "at 9° from [11−1]": 1.0}, "electron_mass_within_layers_mₑ": 0.9, "electron_density_of_states_mass_mₑ": 0.89, "effective_density_of_conduction_states_at_300_K_per_cm3": 2.1e+19, "conduction_bottom_at": "Γ", "distance_to_the_next_conduction_band_eV": 0.77, "hole_mass_mₑ": 25, "hole_masses_by_direction_mₑ": {"at 14° from [1−10]": 13, "at 28° from the normal to the ac plane": 40, "at 14° from c": "over 50"}, "hole_mass_within_layers_mₑ": 20, "hole_density_of_states_mass_mₑ": 22, "effective_density_of_valence_states_at_300_K_per_cm3": 2.7e+21, "valence_top_at": "Γ", "distance_to_the_next_valence_band_eV": 0.0}, "ground_state": {"method": "r²SCAN+rVV10", "program": "dft", "energy_above_hull_meV_per_atom": 0, "magnetic_order": "none"}, "notes_on_the_results": {"notes": ["Holes, whose edge lies at Γ: 13.1 mₑ at 14° from [1−10], 40.0 at 28° from the normal to the ac plane and 57 at 14° from c, with a harmonic mean of 25.3. Within the layers the mass runs from 13.1 mₑ at 14° from [1−10] to 42.2 at 14° from [110], with a harmonic mean of 20.0. Their density-of-states mass, with all bands and valleys, is 22.5 mₑ. At the edge's own wavevector, the next band lies 0.06 eV lower. Among the states within 0.1 eV of the edge, that vertical distance falls to zero.", "The remaining notes are on the crystal's structure and ground state.", "The crystal's relaxation began in space group P1 with 15 atoms in the primitive cell, and ended within 0.03 Å of the higher symmetry of space group P-1."]}, "run_times": {"this_property": ["r²SCAN+rVV10 single point with band energies, 5 runs (15 atoms, 48 k-points): from 10 s (bands at 176 k-points) to 13 s (bands at 146 k-points) on 16 vCPUs (AMD EPYC), summing to 56 s.", "BoltzTraP2, band interpolation and Boltzmann transport (15 atoms, 8 bands, 594 irreducible k-points): 12 s on 4 vCPUs (AMD EPYC).", "Together these used 16 vCPU-minutes."]}}